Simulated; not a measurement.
{"formula": "C24H34N4O6", "space_group": "P-1", "property": "band gap", "method": {"name": "HSE06, without phonons or spin–orbit coupling, but for the values that name the coupling", "program": "dft", "known_error": "In our tests on crystals of molecules or rare-gas atoms, HSE06's gap was 2 to 4.6 eV narrower than our G₀W₀'s and 3.8 narrower than one measured band gap, though 0.3 above one edge of absorption."}, "notes": ["Coordinates of k are in the reciprocal axes of the conventional cell."], "structure": {"cell": {"a": 5.282, "b": 6.437, "c": 16.722, "alpha": 93.11, "beta": 91.68, "gamma": 102.15}, "sites": [["C", "2i", 0.0033, 0.4105, 0.1059], ["C", "2i", 0.0151, 0.7872, 0.3651], ["C", "2i", 0.0937, 0.8972, 0.2976], ["C", "2i", 0.1286, 0.622, 0.3865], ["C", "2i", 0.1409, 0.2271, 0.1126], ["C", "2i", 0.1754, 0.5607, 0.828], ["C", "2i", 0.2852, 0.8338, 0.2538], ["C", "2i", 0.2922, 0.2001, 0.0378], ["C", "2i", 0.3219, 0.5696, 0.3389], ["C", "2i", 0.3733, 0.8607, 0.5849], ["C", "2i", 0.4306, 0.0152, 0.0385], ["C", "2i", 0.4397, 0.2857, 0.4179], ["H", "2i", -0.0006, 0.0798, 0.1212], ["H", "2i", 0.0092, 0.027, 0.2787], ["H", "2i", 0.1124, 0.6067, 0.9505], ["H", "2i", 0.0712, 0.5335, 0.4382], ["H", "2i", 0.1333, 0.1719, 0.5976], ["H", "2i", 0.1444, 0.5613, 0.1035], ["H", "2i", 0.1605, 0.1785, 0.9847], ["H", "2i", 0.2197, 0.8068, 0.5386], ["H", "2i", 0.271, 0.2562, 0.1662], ["H", "2i", 0.2845, 0.8663, 0.6426], ["H", "2i", 0.2893, 0.8681, 0.0481], ["H", "2i", 0.3559, 0.9128, 0.2006], ["H", "2i", 0.4095, 0.3823, 0.7907], ["H", "2i", 0.434, 0.3483, 0.0305], ["H", "2i", 0.4174, 0.6122, 0.689], ["H", "2i", 0.4296, 0.9617, 0.9103], ["H", "2i", 0.474, 1.0196, 0.5711], ["O", "2i", 0.2086, 0.6736, 0.7709], ["O", "2i", 0.2944, 0.4034, 0.8388], ["O", "2i", 0.2922, 0.2923, 0.4726], ["N", "2i", 0.3965, 0.6741, 0.2733], ["N", "2i", 0.4531, 0.4102, 0.3534]], "relaxed_in": "r²SCAN+rVV10", "starting_structure": "a measured one from the Crystallography Open Database"}, "values": {"band_gap_eV": 4.37, "gap_type": "direct", "valence_top_at": "zone-boundary point k = (0.5, 0, 0)", "conduction_bottom_at": "zone-boundary point k = (0.5, 0, 0)", "least_direct_gap_eV": 4.37, "band_gap_with_spin_orbit_eV": 4.37}, "ground_state": {"method": "r²SCAN+rVV10", "program": "dft", "energy_above_hull_meV_per_atom": 119, "band_gap_eV": 3.57, "magnetic_order": "none"}, "notes_on_the_results": {"notes": ["Spin–orbit coupling doesn't change the gap in r²SCAN on this structure, and so is taken not to change HSE06's.", "The remaining notes are on the crystal's structure and ground state.", "Its volume ends 6% smaller than in the measured structure from which it began. The calculation leaves out thermal and zero-point expansion."]}, "run_times": {"this_property": ["HSE06 single point with band energies (68 atoms, 12 k-points, bands at 6 k-points): 44 s on 16 vCPUs (Intel Xeon).", "r²SCAN single point, 2 runs (68 atoms): 13 s (18 k-points) and 24 s (80 k-points) on 16 vCPUs (Intel Xeon).", "r²SCAN single point with band energies, 2 runs (68 atoms, 18 k-points): 12 s (bands at 7 k-points) and 26 s (bands at 78 k-points) on 16 vCPUs (Intel Xeon).", "r²SCAN+SOC single point with band energies (68 atoms, 18 k-points, with a search for the band edges over many further k-points): 72 s on 16 vCPUs (Intel Xeon).", "Together these used 51 vCPU-minutes.", "Of these, the runs added for a study of the band edges with spin–orbit coupling (methods run: r²SCAN, r²SCAN+SOC) used 39 vCPU-minutes.", "A calculation may also rest on runs that weren't added for it."]}}